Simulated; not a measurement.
{"formula": "FrAuCl4", "space_group": "C2/c", "property": "electric field gradients and quadrupole couplings", "method": {"name": "r²SCAN+rVV10", "program": "dft", "known_error": "These runs use's own PAW data, which differ from the ground state's."}, "notes": ["The gradients are for atoms at rest. Vzz is the tensor's principal value of largest size. A coupling is the size of eQVzz/h, for the isotope's tabulated quadrupole moment Q (Stone, IAEA, INDC(NDS)-0833, 2021). A site's number counts its element's sites in the structure's order.", "Spin–orbit coupling is left out, which can move the gradients at and beside Au. In our tests it moved some heavy elements' by next to nothing, and Bi's in Bi₂Se₃ by over half.", "We haven't compared a gradient at Fr with measurement, so the known error doesn't cover it.", "The remaining notes are on the crystal's structure and ground state.", "Nearly all the compounds of Fr from which the hull is built are copies of like elements' compounds, so a missing competing phase is likelier than usual.", "In our tests on compounds of Rh, Ir, Pd, Pt or Au with oxygen or a halogen, the gap in r²SCAN+rVV10 was typically 30 to 50% narrower than HSE06's, which may itself be too wide."], "caution": "Some of these results are doubtful; see the notes after them.", "structure": {"cell": {"a": 13.452, "b": 6.272, "c": 9.427, "beta": 110.29}, "sites": [["Fr", "4e", 0, 0.1601, 0.25], ["Au", "4c", 0.25, 0.25, 0], ["Cl", "8f", 0.0764, 0.3452, 0.9461], ["Cl", "8f", 0.2237, 0.0441, 0.6301]], "relaxed_in": "r²SCAN+rVV10", "starting_structure": "a guess, made by putting other elements into another crystal's structure, with its cell estimated from like compounds, by learned potentials and a fit to DFT's volumes"}, "values": {"sites": {"Fr": {"Vzz_1e21_V_per_m2": 8.12, "asymmetry": 0.22}, "Au": {"Vzz_1e21_V_per_m2": 3.8, "asymmetry": 0.87, "Vzz_axis": "at 87° to its shortest bond (to Cl)", "isotope": "197Au", "quadrupole_coupling_size_MHz": 50.3, "highest_NQR_line_MHz": 28.1}, "Cl1": {"Vzz_1e21_V_per_m2": 28.2, "asymmetry": 0.08, "isotope": "35Cl", "quadrupole_coupling_size_MHz": 55.7, "highest_NQR_line_MHz": 27.9}, "Cl2": {"Vzz_1e21_V_per_m2": 29.0, "asymmetry": 0.08, "isotope": "35Cl", "quadrupole_coupling_size_MHz": 57.2, "highest_NQR_line_MHz": 28.6}}}, "ground_state": {"method": "r²SCAN+rVV10", "program": "dft", "energy_above_hull_meV_per_atom": 0, "magnetic_order": "none"}, "notes_on_the_results": {"notes": ["By Löwdin's projections in the DFT code, Au's d orbitals hold 9.23 electrons, and dxy + dx²−y² − (dxz + dyz)/2 − dz² is −0.58, with z along the axis of Vzz. These counts move charge from anions to cations, so they compare only between sites with like neighbours, and to about 0.03 electron. A positive imbalance makes Vzz more positive, but uneven p orbitals, which aren't counted, often outweigh it.", "The gradient at Au is less sure than the known error says. Those of linear gold(I) were 11 to 38% too small, and those of square-planar gold(III) up to 1.9 mm/s off, most of all where the measured one is near zero.", "Where the asymmetry is near 1, Vzz's sign and axis say little.", "The remaining notes are on the crystal's structure and ground state.", "The crystal's relaxation moved far from the starting structure."]}, "run_times": {"this_property": ["r²SCAN+rVV10 single point with electric field gradients (12 atoms, 120 k-points): 40 s on 4 vCPUs (Intel Xeon).", "r²SCAN+rVV10 single point (12 atoms, 120 k-points): 24 s on 16 vCPUs (Intel Xeon).", "Together these used 9.1 vCPU-minutes."]}}